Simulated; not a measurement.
{"formula": "Zr5In6", "space_group": "Immm", "property": "optical response and colour of a metal", "method": {"name": "r²SCAN", "program": "dft", "known_error": "In our tests on 21 metals, its reflectance near 633 nm missed the measured one by 4 percentage points in the median, but by 19 to 28 in copper, TiN and AuAl₂, and in an earlier test by 38 in VN."}, "notes": ["The spectrum is that of independent particles, without local fields or spin–orbit coupling. The free electrons' damping isn't calculated, but taken as 0.1 eV. The transitions between bands are smeared by 0.1 eV, and their lifetimes, which would smooth peaks and dips, are left out.", "A reflectance is a flat surface's at normal incidence, and the colour is that of its mirror reflection in daylight. They and ε are means over polarisations. The film is free-standing and has that mean ε, and the sunlight is AM1.5G. The sphere is far smaller than the wavelength, and a value for a range is a mean over photon energy.", "The lowest plasmon is taken as the first energy at which ε₁ rises through zero with an ε₂ under 2, or under 5 if that zero is sharp. The strongest peak of energy loss can lie far higher. Over 8 eV ε₁ often grazes zero, so the plasmon can be many eV wide, and another zero could have counted. Its energy hasn't been tested against measurement."], "caution": "The crystal's structure or ground state is in some doubt; see the notes after the results.", "values": {"unscreened_plasma_energy_of_free_electrons_eV": 2.67, "least_unscreened_plasma_energy_over_polarisations_eV": 1.88, "polarisation_of_plasmon_and_onset": "along a", "lowest_plasmon_eV": 14.06, "interband_onset_eV": null, "reflectance_percent": {"450 nm": 50, "550 nm": 51, "633 nm": 54, "650 nm": 55}, "permittivity_at_633_nm": {"ε1": 0.17, "ε2": 21}, "interband_ε2": {"0.5 eV": 63, "0.75 eV": 47, "1 eV": 38, "1.25 eV": 33, "1.5 eV": 27, "2 eV": 20, "3 eV": 14, "5 eV": 10}, "colour_CIELAB": {"L*": 77, "a*": 1, "b*": 2, "C*": 2}, "sunlight_absorbed_by_an_opaque_piece_percent": 43, "daylight_through_a_10_nm_film_percent": 24, "width_of_hyperbolic_range_eV": 0.0, "absorption_of_a_small_sphere_in_water_um2_per_um3": {"400 to 700 nm": 15, "700 to 1350 nm": 4.7}, "mean_interband_ε2_from_800_to_2500_nm": 40}, "structure": {"cell": {"a": 4.85, "b": 7.353, "c": 14.051}, "sites": [["Zr", "2a", 0, 0, 0], ["Zr", "4i", 0, 0, 0.2958], ["Zr", "4j", 0.5, 0, 0.1476], ["In", "4h", 0, 0.197, 0.5], ["In", "8l", 0, 0.2881, 0.1484]], "relaxed_in": "r²SCAN", "starting_structure": "a calculated one from the Alexandria database"}, "ground_state": {"method": "r²SCAN", "program": "dft", "energy_above_hull_meV_per_atom": 101, "magnetic_order": "none", "kind_of_order_is_decided_in_this_method": false}, "notes_on_the_results": {"notes": ["The free electrons' plasma energy is 2.67 eV (3.4 along a, 1.9 along b and 2.6 along c). The plasmon is given for light polarised along a, where the crystal conducts best. That polarisation's ε₁ first rises through zero at 0.92 eV, but with an ε₂ of 43 that is too damped to count as a plasmon. The lowest zero that is sharp, or has little loss, is the plasmon at 14.06 eV.", "For light polarised along a, the ε₂ of the transitions between bands is already over 1 at 0.3 eV, the lowest energy that is looked at, so no onset is given. A clear window, in which it stays under 1 just above the plasmon, is looked for only where the plasmon lies under 5 eV.", "At 633 nm, by axis, ε is −1.3 + 23i along a, 3.4 + 21i along b and −1.6 + 19i along c. Depending on the polarisation, it reflects 57% along a, 52% along b and 55% along c, a contrast of 5 points.", "The absorption of a small sphere of it in water has no strong, clear peak between 0.5 and 5 eV, but rises to 49 μm² per μm³ by 5 eV. The sphere's plasmon needs ε₁ near −3.5 and a small ε₂.", "From 0.3 eV, the lowest energy that is looked at, to 2.26 eV, ε₁ is negative for one polarisation and positive for another, and that is the widest of several such stretches. But to count as hyperbolic it has to be larger in size than ε₂ in both, and no such range is 0.05 eV wide. Within that stretch it comes nearest at 0.37 eV, where ε is −39 + 90i along a, 22 + 52i along b and 15 + 95i along c.", "The remaining notes are on the crystal's structure and ground state.", "The magnetic order is undecided, since the lowest states are too close to rank with confidence."]}, "run_times": {"this_property": ["r²SCAN single point with independent-particle optics (11 atoms, 243 k-points, 167 bands, k·p interpolation between the k-points): 2.8 min on 4 vCPUs (Intel Xeon)."]}}